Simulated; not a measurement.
{"formula": "C12H17Cl2NO4", "space_group": "P-1", "property": "spin–orbit splittings at the band edges", "method": {"name": "r²SCAN with spin–orbit coupling", "program": "dft", "known_error": "In our tests on 11 semiconductors with no atom heavier than tellurium, r²SCAN's split-off energies were typically 5% under the measured ones (in Carrier and Wei, arXiv:cond-mat/0403409), while its gaps are usually too narrow, and its spin splittings have had only one test against measurement (Sakano et al., arXiv:1205.3005)."}, "notes": ["The bands, and so the gap, were made self-consistent with spin–orbit coupling, with no atom moved.", "The crystal has an inversion, which with time reversal keeps every level twofold, so no band's spins are split.", "Coordinates of k are in the reciprocal axes of the conventional cell."], "caution": "The crystal's structure or ground state is in some doubt; see the notes after the results.", "values": {"r²SCAN_gap_without_the_coupling_eV": 1.38, "r²SCAN_gap_with_the_coupling_eV": 1.38, "valence_top_at": "zone-boundary point k = (0, 0.5, −0.5)", "conduction_bottom_at": "zone-boundary point k = (−0.5, 0.5, 0.5)", "valence_spin_splitting_meV": 0, "valence_spin_splitting_coefficient_α_eV_Å": 0, "conduction_spin_splitting_meV": 0, "conduction_spin_splitting_coefficient_α_eV_Å": 0}, "structure": {"cell": {"a": 7.501, "b": 9.387, "c": 10.991, "alpha": 101.77, "beta": 107.04, "gamma": 105.47}, "sites": [["C", "2i", 0.0055, 0.4173, 0.2965], ["C", "2i", 0.0342, 0.8038, 0.6127], ["C", "2i", 0.0517, 0.7787, 0.0865], ["C", "2i", 0.0933, 0.7373, 0.7141], ["C", "2i", 0.143, 0.297, 0.5121], ["C", "2i", 0.1462, 0.2249, 0.9035], ["C", "2i", 0.1839, 0.5183, 0.4278], ["C", "2i", 0.24, 0.9179, 0.3309], ["C", "2i", 0.242, 0.4486, 0.5309], ["C", "2i", 0.3211, 0.0731, 0.3108], ["C", "2i", 0.3484, 0.6137, 0.1027], ["C", "2i", 0.385, 0.7664, 0.2013], ["H", "2i", 0.0342, 0.6756, 0.0107], ["H", "2i", 0.1226, 0.8794, 0.0605], ["H", "2i", 0.1018, 0.9047, 0.3482], ["H", "2i", 0.1298, 0.6821, 0.2374], ["H", "2i", 0.12, 0.1172, 0.5701], ["H", "2i", 0.1379, 0.1173, 0.8376], ["H", "2i", 0.2038, 0.3206, 0.8673], ["H", "2i", 0.2108, 0.0954, 0.2341], ["H", "2i", 0.253, 0.2441, 0.0026], ["H", "2i", 0.2579, 0.5175, 0.1245], ["H", "2i", 0.2771, 0.6077, -0.0008], ["H", "2i", 0.3437, 0.9037, 0.4164], ["H", "2i", 0.3665, 0.1645, 0.4043], ["H", "2i", 0.4552, 0.8656, 0.1733], ["H", "2i", 0.4539, 0.0861, 0.2861], ["H", "2i", 0.4798, 0.776, 0.301], ["H", "2i", 0.4911, 0.5989, 0.115], ["O", "2i", 0.0355, 0.5177, 0.7904], ["O", "2i", 0.1125, 0.9404, 0.6158], ["O", "2i", 0.1988, 0.2293, 0.6026], ["O", "2i", 0.2686, 0.6528, 0.437], ["N", "2i", 0.1963, 0.7807, 0.2146], ["Cl", "2i", 0.2956, 0.8525, 0.8589], ["Cl", "2i", 0.4442, 0.558, 0.6746]], "relaxed_in": "r²SCAN+rVV10", "starting_structure": "a measured one from the Crystallography Open Database"}, "ground_state": {"method": "r²SCAN+rVV10", "program": "dft", "energy_above_hull_meV_per_atom": 237, "magnetic_order": "none"}, "notes_on_the_results": {"notes": ["Without the coupling, neither edge is a threefold level that lies clear of the other bands, so no split-off energy is given.", "The remaining notes are on the crystal's structure and ground state.", "Its volume ends 5% smaller than in the measured structure from which it began. The calculation leaves out thermal and zero-point expansion.", "In our tests on crystals of molecules, so narrow a gap in r²SCAN+rVV10 was typically 25 to 40% narrower than HSE06's, which may itself be too narrow."]}, "run_times": {"this_property": ["r²SCAN single point, 2 runs (72 atoms): 10 s (18 k-points) and 24 s (60 k-points) on 16 vCPUs (Intel Xeon).", "r²SCAN single point with band energies, 2 runs (72 atoms, 18 k-points): 28 s (bands at 83 k-points) and 37 s (bands at 60 k-points) on 16 vCPUs (Intel Xeon).", "r²SCAN+SOC single point with band energies (72 atoms, 18 k-points, with a search for the band edges over many further k-points): 29 s on 16 vCPUs (Intel Xeon).", "Together these used 34 vCPU-minutes."]}}